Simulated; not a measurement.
{"formula": "ScZr2Ru4Ga", "space_group": "R-3m", "property": "orbital make-up of the electronic states", "method": {"name": "r²SCAN, with Löwdin's projections of the states", "program": "our DFT code", "known_error": "In our tests on 61 crystals, our DFT code and VASP agreed within 0.05 eV on a centre and 1 point on a share nine times in ten, but another choice of orbitals often changes a share by 10 to 60% of itself, and typically moves a centre by 0.1 eV, or by 0.3 for an early metal's d and 0.7 for a metal's p."}, "notes": ["Our DFT code projects the states on free atoms' orbitals, made orthogonal by Löwdin's method, and our own script averages over energy, so counts and shares are approximate.", "A shell's centre is the mean energy of the middle 80% of its filled states, over all its element's atoms, and its marks are the means around their 10% and 90% points. Its count includes its share of the bonds, so a formally empty shell has one too.", "Energies are from the Fermi level, and states are counted down to −12 eV, or −17 for Sc 3d, Zr 4d, Ga 4s and Ga 4p. A shell may have gaps between its marks, so its centre is a mean and needn't be a level. Weight in a distant band can pull a mark far out, and the centre too.", "Densities of states are of both spins, and are converged to about 5%, except beside narrow peaks and in dips. Those at the Fermi level are averaged over about 0.1 eV, so beside a steep edge they take in its tail.", "The rest of the states lies in shells that aren't named, such as most elements' outer s, or in no orbital, as between the atoms. Most metals' empty p shells aren't projected on, so their neighbours' counts and shares take in part of that weight.", "The d shell of Sc is wide enough to take in part of the neighbours' states, so its weight in the filled states and at the Fermi level can be too high."], "values": {"filled_shells": {"Sc 3d": {"electrons_per_atom": 1.8, "centre_eV": -2.09, "lower_mark_eV": -3.7, "upper_mark_eV": -0.7}, "Zr 4d": {"electrons_per_atom": 2.9, "centre_eV": -2.54, "lower_mark_eV": -4.3, "upper_mark_eV": -0.8}, "Ru 4d": {"electrons_per_atom": 7.5, "centre_eV": -2.08, "lower_mark_eV": -3.7, "upper_mark_eV": -0.7}, "Ga 4s": {"electrons_per_atom": 1.1, "centre_eV": -7.06, "lower_mark_eV": -8.0, "upper_mark_eV": -2.0}, "Ga 4p": {"electrons_per_atom": 2.2, "centre_eV": -3.3, "lower_mark_eV": -4.7, "upper_mark_eV": -1.0}}, "states_at_the_fermi_level_per_eV_per_atom": 0.48, "mean_states_per_eV_per_atom_in_ranges_from_the_fermi_level": {"−1.5 to 0 eV": 1.16, "−0.3 to 0 eV": 0.42, "0 to 0.3 eV": 0.56, "0 to 1.5 eV": 0.27}, "shares_at_the_fermi_level_percent": {"Ru 4d": 46, "Zr 4d": 20, "Ga 4p": 7, "Sc 3d": 6, "Ga 4s": 1, "the rest": 19}, "states_at_the_fermi_level_per_eV_per_atom_of_its_element": {"Sc 3d": 0.22, "Zr 4d": 0.39, "Ru 4d": 0.44, "Ga 4s": 0.057, "Ga 4p": 0.26}}, "structure": {"cell": {"a": 4.509, "c": 21.853}, "sites": [["Sc", "3a", 0, 0, 0], ["Zr", "6c", 0, 0, 0.2458], ["Ru", "6c", 0, 0, 0.1247], ["Ru", "6c", 0, 0, 0.3771], ["Ga", "3b", 0, 0, 0.5]], "relaxed_in": "r²SCAN", "starting_structure": "a calculated one from the Alexandria database"}, "ground_state": {"method": "r²SCAN", "program": "our DFT code", "energy_above_hull_meV_per_atom": 3, "magnetic_order": "none"}, "notes_on_the_results": {"notes": ["Within 1.5 eV of the Fermi level the density of states, per eV and atom and averaged over about 0.1 eV, is highest (1.80) at −1.05 eV. Within 1.5 eV of the Fermi level it is lowest (0.029) at +0.90 eV."]}, "run_times": {"this_property": ["Our DFT code, r²SCAN single point with density of states (8 atoms, 9×9×9 k-mesh, 17×17×17 k-mesh for the density of states): 19 s on 16 vCPUs (AMD EPYC)."]}}